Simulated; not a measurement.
{"formula": "Ca2Ag3GaSn4", "space_group": "P-4m2", "property": "Bader charges", "method": {"name": "r²SCAN, with Bader's analysis of the density", "program": "our DFT code", "known_error": "In our tests on over 100 crystals, our DFT code's and VASP's mean charges of an element differed by 0.01 e in the median, and by about 0.3 e at most, in perchlorates, where our DFT code's match a calculation with all the electrons."}, "notes": ["Sites are numbered by element in the order of the structure's list, and are given only where an element's atoms differ by 0.05 e or more.", "A Bader charge is not an oxidation state: in a salt it's usually smaller, and in an alloy it also counts how the atoms share the space.", "Our own script averages the atoms' charges, and gives any maximum of the density on a bond between two like atoms of a non-metal or metalloid to those atoms.", "Electrons between the atoms, as in an electride, count as an atom's unless the density has a maximum there.", "The values leave out spin–orbit coupling.", "The remaining notes are on the crystal's structure and ground state.", "r²SCAN puts grey tin, the reference for Sn, about 0.1 eV per atom too far below white tin, the metal (against the real difference in Mehl et al., arXiv:2010.07168). So a metal's formation energy can be about 0.1 eV too high for each Sn atom, as our fit to measured intermetallics also finds, with a wide scatter. That changes its energy above the hull only where elemental Sn is a competing phase."], "values": {"mean_charges_e": {"Ca": 1.44, "Ag": -0.58, "Ga": -0.02, "Sn": -0.28}, "charges_of_unlike_sites_e": {"Ag1": -0.38, "Ag2": -0.67, "Sn1": -0.09, "Sn2": -0.11, "Sn3": -0.47}, "mean_basin_volumes_Å3": {"Ca": 16.1, "Ag": 24.8, "Ga": 21.1, "Sn": 28.6}}, "structure": {"cell": {"a": 4.451, "c": 12.228}, "sites": [["Ca", "2g", 0, 0.5, 0.2494], ["Ag", "1a", 0, 0, 0], ["Ag", "2g", 0, 0.5, 0.6456], ["Ga", "1b", 0.5, 0.5, 0], ["Sn", "1c", 0.5, 0.5, 0.5], ["Sn", "1d", 0, 0, 0.5], ["Sn", "2g", 0, 0.5, 0.863]], "relaxed_in": "r²SCAN", "starting_structure": "a calculated one from the Alexandria database"}, "ground_state": {"method": "r²SCAN", "program": "our DFT code", "energy_above_hull_meV_per_atom": 48, "magnetic_order": "none"}, "run_times": {"this_property": ["Our DFT code, r²SCAN single point with Bader charges (10 atoms, 384 k-points): 43 s on 4 vCPUs (AMD EPYC)."]}}